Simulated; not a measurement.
{"formula": "CeCrOS2", "space_group": "C2/m", "property": "orbital make-up of the electronic states", "method": {"name": "r²SCAN, with Löwdin's projections of the states", "program": "our DFT code", "known_error": "In our tests on 61 crystals, our DFT code and VASP agreed within 0.05 eV on a centre and 1 point on a share nine times in ten, but another choice of orbitals often changes a share by 10 to 60% of itself, and typically moves a centre by 0.1 eV, or by 0.3 for an early metal's d and 0.7 for a metal's p."}, "notes": ["Our DFT code projects the states on free atoms' orbitals, made orthogonal by Löwdin's method, and our own script averages over energy, so counts and shares are approximate.", "A shell's centre is the mean energy of the middle 80% of its filled states, over all its element's atoms, and its marks are the means around their 10% and 90% points. Its count includes its share of the bonds, so a formally empty shell has one too.", "What a shell has below the lowest energy that is counted, as in the 2s bands of N, O and F, is left out, so its count can be short.", "Energies are from the Fermi level, and states are counted down to −12 eV. A shell may have gaps between its marks, so its centre is a mean and needn't be a level. Weight in a distant band can pull a mark far out, and the centre too.", "Densities of states are of both spins, and are converged to about 5%, except beside narrow peaks and in dips. Those at the Fermi level are averaged over about 0.1 eV, so beside a steep edge they take in its tail.", "The rest of the states lies in shells that aren't named, such as most elements' outer s, or in no orbital, as between the atoms. Most metals' empty p shells aren't projected on, so their neighbours' counts and shares take in part of that weight.", "The d shell of Ce is wide enough to take in part of the neighbours' states, so its weight in the filled states and at the Fermi level can be too high.", "These states are calculated without spin–orbit coupling, which would split Ce 4f.", "The remaining notes are on the crystal's structure and ground state.", "r²SCAN leaves the 4f electron of trivalent Ce at the Fermi level, which can make an insulator a metal. A partly filled 4f shell has several states in r²SCAN, and a calculation can end in one that is up to 0.1 eV per atom above the lowest.", "Without a U, r²SCAN can turn an insulating sulfide or selenide with moments into a metal, as r²SCAN did GaV₄S₈ in our tests, though most such metals had no gap in HSE06 either.", "r²SCAN can give a metal moments that are too large, or that the real one lacks, and can choose the wrong order."], "caution": "Some of these results are doubtful; see the notes after them.", "values": {"filled_shells": {"Ce 5d": {"electrons_per_atom": 1.3, "centre_eV": -4.63, "lower_mark_eV": -6.1, "upper_mark_eV": -2.4}, "Ce 4f": {"electrons_per_atom": 1.2, "centre_eV": -0.6, "lower_mark_eV": -4.0, "upper_mark_eV": 0.0}, "Cr 3d": {"electrons_per_atom": 4.4, "centre_eV": -3.08, "lower_mark_eV": -5.4, "upper_mark_eV": -1.6}, "O 2p": {"electrons_per_atom": 4.7, "centre_eV": -4.88, "lower_mark_eV": -6.1, "upper_mark_eV": -3.0}, "S 3p": {"electrons_per_atom": 4.7, "centre_eV": -3.78, "lower_mark_eV": -5.7, "upper_mark_eV": -2.0}}, "states_at_the_fermi_level_per_eV_per_atom": 0.45, "mean_states_per_eV_per_atom_in_ranges_from_the_fermi_level": {"−1.5 to 0 eV": 0.19, "−0.3 to 0 eV": 0.66, "0 to 0.3 eV": 0.14, "0 to 1.5 eV": 0.85}, "shares_at_the_fermi_level_percent": {"Ce 4f": 88, "Cr 3d": 6, "S 3p": 3, "Ce 5d": 1, "the rest": 1}, "states_at_the_fermi_level_per_eV_per_atom_of_its_element": {"Ce 5d": 0.024, "Ce 4f": 1.99, "Cr 3d": 0.14, "O 2p": 0.005, "S 3p": 0.031}}, "structure": {"cell": {"a": 11.467, "b": 3.722, "c": 7.96, "beta": 90.09}, "sites": [["Ce", "4i", 0.2326, 0, 0.7064], ["Cr", "2a", 0, 0, 0], ["Cr", "2d", 0, 0.5, 0.5], ["O", "4i", 0.333, 0, 0.4398], ["S", "4i", 0.0425, 0, 0.3022], ["S", "4i", 0.3644, 0, 0.0297]], "relaxed_in": "r²SCAN", "starting_structure": "a measured one from the Crystallography Open Database"}, "ground_state": {"method": "r²SCAN", "program": "our DFT code", "energy_above_hull_meV_per_atom": 0, "magnetic_order": "ferromagnetic", "kind_of_order_is_decided_in_this_method": false}, "notes_on_the_results": {"notes": ["Averaged over about 0.1 eV, the curve that gives the ranges' means has 0.788 at its own Fermi level, so the figures at the Fermi level depend much on how the states are smeared and sampled.", "Within 1.5 eV of the Fermi level the density of states, per eV and atom and averaged over about 0.1 eV, is highest (2.25) at the upper end of that range. Unaveraged, it is under 0.002, as in a gap or a very light band, from about −0.85 to −0.20 eV.", "The remaining notes are on the crystal's structure and ground state.", "The magnetic order is undecided, since the runs disagree on how the lowest states rank."]}, "run_times": {"this_property": ["Our DFT code, r²SCAN single point with density of states (10 atoms, 500 k-points, 3,249-point k-mesh for the density of states, spin-polarised): 2.9 min on 16 vCPUs (AMD EPYC)."]}}